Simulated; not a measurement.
{"formula": "Cu2CdSnSe2S2", "space_group": "C2", "property": "Bader charges", "method": {"name": "r²SCAN, with Bader's analysis of the density", "program": "our DFT code", "known_error": "In our tests on over 100 crystals, our DFT code's and VASP's mean charges of an element differed by 0.01 e in the median, and by about 0.3 e at most, in perchlorates, where our DFT code's match a calculation with all the electrons."}, "notes": ["A Bader charge is not an oxidation state: in a salt it's usually smaller, and in an alloy it also counts how the atoms share the space.", "Our own script averages the atoms' charges, and gives any maximum of the density on a bond between two like atoms of a non-metal or metalloid to those atoms.", "The values leave out spin–orbit coupling.", "The remaining notes are on the crystal's structure and ground state.", "r²SCAN puts Cu's and Ag's filled d levels too high, so such a compound's gap is typically 0.6 to 1.1 eV too narrow, and can close."], "values": {"mean_charges_e": {"Cu": 0.49, "Cd": 0.86, "Sn": 1.36, "Se": -0.72, "S": -0.87}, "mean_basin_volumes_Å3": {"Cu": 14.9, "Cd": 20.8, "Sn": 20.6, "Se": 29.7, "S": 25.9}}, "structure": {"cell": {"a": 12.514, "b": 5.706, "c": 5.722, "beta": 116.73}, "sites": [["Cu", "4c", 0.2497, 0, 0.7203], ["Cd", "2a", 0, 0.992, 0], ["Sn", "2b", 0, 0.5105, 0.5], ["Se", "4c", 0.143, 0.2598, 0.8858], ["S", "4c", 0.1374, 0.7453, 0.3945]], "relaxed_in": "r²SCAN", "starting_structure": "a calculated one from the Open Quantum Materials Database"}, "ground_state": {"method": "r²SCAN", "program": "our DFT code", "energy_above_hull_meV_per_atom": 16, "magnetic_order": "none"}, "run_times": {"this_property": ["Our DFT code, r²SCAN single point with Bader charges (8 atoms, 200 k-points): 29 s on 4 vCPUs (AMD EPYC)."]}}